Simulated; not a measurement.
{"formula": "Mn2VSe3", "space_group": "P2_1/m", "property": "magnetic moments under pressure", "method": {"name": "r²SCAN+rVV10, from cells of slightly less and more volume with the shape and atoms relaxed, at 0 K", "program": "dft", "known_error": "In our tests of r²SCAN on three strongly magnetic metals, the net moment's fall with pressure was within 12% of the measured one in two of them, but three times too small in YFe₂, and in 29 crystals whose d ln m/d ln V was 1 or more, another meta-GGA found no magnetic order in half, and typically differed by a factor of two in the rest."}, "notes": ["Its molecules, chains or layers are only weakly bound to one another, so the modulus, and any slope per GPa, is rough.", "The remaining notes are on the crystal's structure and ground state.", "Without a U, r²SCAN+rVV10 can turn an insulating sulfide or selenide with moments into a metal, as r²SCAN did GaV₄S₈ in our tests, though most such metals had no gap in HSE06 either.", "r²SCAN+rVV10 can give a metal moments that are too large, or that the real one lacks, and can choose the wrong order.", "r²SCAN's large moments on Mn made several metals' volumes over 5% too large in our tests."], "caution": "The crystal's structure or ground state is in some doubt; see the notes after the results.", "values": {"log_moment_slope_with_log_volume": 0.23, "hydrostatic_bulk_modulus_GPa": 23.6}, "structure": {"cell": {"a": 6.936, "b": 3.806, "c": 9.792, "beta": 97.55}, "sites": [["Mn", "2e", 0.0941, 0.25, 0.4139], ["Mn", "2e", 0.6259, 0.25, 0.0778], ["V", "2e", 0.1806, 0.25, 0.7092], ["Se", "2e", 0.5386, 0.25, 0.8206], ["Se", "2e", 0.7234, 0.25, 0.4637], ["Se", "2e", 0.9781, 0.25, 0.1637]], "relaxed_in": "r²SCAN+rVV10", "starting_structure": "a calculated one from the Alexandria database"}, "ground_state": {"method": "r²SCAN+rVV10", "program": "dft", "energy_above_hull_meV_per_atom": 184, "magnetic_order": "antiferromagnetic"}, "notes_on_the_results": {"notes": ["With 2% less and more volume (steps of 0.02 in ln V), and the shape and atoms relaxed, in the same magnetic order, the pressure changes by +0.51 and −0.44 GPa, which is a bulk modulus of 23.6 GPa. Each 1% of volume changes a by 0.49%, b by 0.26% and c by 0.34%, and the angles too.", "The integral of the spin density's size, which is 1.87 μB per atom, changes by −0.49% when squeezed and by +0.44% when stretched, so d ln m/d ln V is 0.23.", "The remaining notes are on the crystal's structure and ground state.", "The crystal's relaxation moved far from the starting structure."]}, "run_times": {"this_property": ["r²SCAN+rVV10 relaxation in a fixed cell, 7 runs (24 atoms, 180 k-points, spin-polarised): from 78 s (2 steps) to 3.8 min (4 steps) on 16 vCPUs, summing to 18 min."]}}